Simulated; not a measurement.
{"formula": "Zr2Fe", "space_group": "I4/mcm", "property": "surface energy and work function", "of": {"face": "(1 1 0)", "terminations": ["Zr, with 2 Fe at 0.80 Å beneath it as cut", "2 Zr, with Zr at 1.54 Å beneath it as cut"]}, "method": {"name": "r²SCAN on a slab", "program": "dft", "known_error": "In our r²SCAN tests on four faces of Fe and Ni, work functions were 0.25 to 1.0 eV too low, and Fe's mean surface energy matched measurement; other magnets' are untested."}, "notes": ["The slab was started in the crystal's magnetic order, and no other was tried at the face.", "The surface stress is rough: in our test on one face of a metal, it went from 0.8 to 1.9 N/m with the mesh and the thickness.", "The moments are sizes, for each element's outermost atoms, however deep those lie. Each is within a sphere whose radius is about 0.4 of its atom's shortest bond, so a change in that bond at the face changes the value by that alone.", "The cut breaks 37.0 Zr–Zr (3.08 to 3.50 Å) and 16.4 Zr–Fe (2.80 Å) bonds per nm², for the two new faces together.", "The slab's two sides differ, so its energy and stress are their means, and any pair of numbers is in the order of the terminations.", "The slab is bare and stoichiometric. A learned potential (PET-OMat) chose its cut and starting positions, from which r²SCAN relaxed it, with its middle held. A reconstruction may have been missed, and no other thickness was tried.", "The remaining notes are on the crystal's structure and ground state.", "r²SCAN puts the magnetic metals Cr, Fe and Co too low in energy beside many of their compounds, so one that has been made can seem unstable, most of all where that element is among its competing phases.", "r²SCAN can give a metal moments that are too large, or that the real one lacks, and can choose the wrong order."], "caution": "The crystal's structure or ground state is in some doubt; see the notes after the results.", "values": {"mean_surface_energy_J_per_m2": 1.83, "work_function_eV": [3.51, 3.49], "mean_tensile_surface_stress_averaged_over_directions_N_per_m": 0.2, "outer_atoms_move_out_from_slab_middle_A": [{"Zr": -0.13}, {"Zr": -0.36}], "moment_within_spheres_of_topmost_atoms_μB": [{"Fe": 2.59}, {"Fe": 1.74}], "their_moment_within_spheres_in_the_crystal_μB": [{"Fe": 2.26}, {"Fe": 2.26}]}, "structure": {"cell": {"a": 6.626, "c": 5.197}, "sites": [["Zr", "8h", 0.1642, 0.6642, 0], ["Fe", "4a", 0, 0, 0.25]], "relaxed_in": "r²SCAN", "starting_structure": "a measured one from the Crystallography Open Database", "slab": {"atoms": 18, "thickness_A": 14.1, "surface_cell": {"a": 5.36, "b": 5.36, "gamma": 122.0}}}, "ground_state": {"method": "r²SCAN", "program": "dft", "energy_above_hull_meV_per_atom": 112, "magnetic_order": "ferromagnetic"}, "notes_on_the_results": {"notes": ["Another cut of this face gives 1.81 J/m².", "The remaining notes are on the crystal's structure and ground state.", "Its cell's c ends 7% shorter than in the measured structure from which it began, which is beyond the usual error."]}, "run_times": {"this_property": ["The learned potential PET-OMat, first guess at the structure, which DFT may not use (6 atoms): 11 s on 4 vCPUs (AMD EPYC).", "The learned potential PET-OMat, screening and relaxations of candidate slabs, 4 runs (at most 96 atoms): from 31 s (1 face) to 3.0 min (13 faces) on 16 vCPUs (AMD EPYC), summing to 5.2 min.", "r²SCAN relaxation in a fixed cell, 4 runs (spin-polarised, cell with vacuum): from 65 s (18 atoms, 49 k-points, 6 steps) to 4.9 min (36 atoms, 28 k-points, 12 steps) on 16 vCPUs (AMD EPYC), summing to 11 min.", "r²SCAN single point, 8 runs (spin-polarised): from 32 s (6 atoms, 1,694 k-points) to 3.3 min (36 atoms, 66 k-points, cell with vacuum) on 16 vCPUs (AMD EPYC), summing to 12 min.", "Together these used 7.5 vCPU-hours.", "These runs were for 4 cuts of its faces together."]}}